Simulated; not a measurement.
{"formula": "Al3Sn(BO3)4", "space_group": "R32", "property": "phonon spectrum", "method": {"name": "harmonic phonons by finite displacements in r²SCAN", "program": "The DFT code for the forces and phonopy 4.13 for the interpolation, with our own scripts for the force constants and sums", "known_error": "In our tests of r²SCAN on magnetic insulators, mostly with a U, the highest optical frequency at Γ, without any longitudinal shift, was typically 1% from the measured one and at worst 35% (17 crystals), and the entropy, which lacks the spins' part, up to 22% too low (4)."}, "notes": ["The force constants are from frozen waves at 4 distinct wavevectors, on a superlattice that is at least 14 Å across.", "In its magnetic state the force constants repeat in a cell 2 times the primitive one, in which modes are counted.", "The modes are counted in a larger cell than the crystal's primitive one, and each wave holds several of the crystal's own. So Γ, the zone's boundary and a wave that doubles the cell are here the larger cell's, and no frequency counts as the crystal's value at one of those.", "The sums over the modes are given whether or not the crystal survives to each temperature, and leave out anharmonicity, thermal expansion and the spins' part.", "An instability between the calculated wavevectors could be missed, as could a weak one to a uniform strain.", "The Debye temperature is that of a Debye spectrum with the same mean frequency, and can lie far from the usual one, which rests on the sound waves.", "Wavevectors q are in the reciprocal axes of the conventional cell.", "The values leave out spin–orbit coupling.", "The remaining notes are on the crystal's structure and ground state.", "r²SCAN can choose the wrong magnetic order, or give one to a crystal that really has none."], "caution": "Some of these results are doubtful; see the notes after them.", "values": {"has_imaginary_modes": false, "highest_frequency_cm-1": 1437, "dispersion_in_the_larger_cell_cm-1": {"(ζ, 0, 0)": {"ζ = 0": [0, 0, 0, 91, 104, 105, 117, 117, 125, 125, 202, 202, 205, 211, 211, 219, 219, 232, 232, 240, 257, 259, 259, 267, "…", 1294, 1318, 1318, 1330, 1332, 1402, 1402], "ζ = 3/4*": [87, 100, 102, 107, 116, 130, 137, 145, 154, 178, 189, 190, 205, 207, 210, "…", 1324, 1331, 1335, 1382, 1429], "ζ = 3/2": [88, 90, 94, 102, 127, 139, 143, 157, 169, 179, 187, 192, 203, 210, 214, "…", 1319, 1324, 1345, 1366, 1429]}, "(ζ, ζ, 0)": {"ζ = 0": [0, 0, 0, 91, 104, 105, 117, 117, 125, 125, 202, 202, 205, 211, 211, 219, 219, 232, 232, 240, 257, 259, 259, 267, "…", 1294, 1318, 1318, 1330, 1332, 1402, 1402], "ζ = 1/3*": [90, 93, 96, 101, 127, 127, 134, 162, 178, 184, 191, 192, 201, 203, 214, "…", 1317, 1322, 1369, 1382, 1409], "ζ = 1/2": [88, 90, 94, 102, 127, 139, 143, 157, 169, 179, 187, 192, 203, 210, 214, "…", 1319, 1324, 1345, 1366, 1429]}, "(0, 0, ζ)": {"ζ = 0": [0, 0, 0, 91, 104, 105, 117, 117, 125, 125, 202, 202, 205, 211, 211, 219, 219, 232, 232, 240, 257, 259, 259, 267, "…", 1294, 1318, 1318, 1330, 1332, 1402, 1402], "ζ = 3/8*": [65, 66, 103, 104, 116, 120, 122, 126, 146, 150, 161, 190, 202, 212, 219, "…", 1317, 1330, 1351, 1362, 1437], "ζ = 3/4": [108, 110, 110, 113, 115, 115, 145, 145, 160, 173, 177, 177, 192, 192, 237, 237, 240, 240, 241, 243, 260, 260, 263, "…", 1293, 1293, 1316, 1320, 1320, 1323, 1414, 1414]}}, "density_of_states": {"bin_width_cm-1": 100, "percent_of_modes": [2, 8, 15, 15, 15, 5, 12, 7, 0, 3, 3, 0, 7, 5, 1]}, "mean_frequency_cm-1": 573, "mean_frequency_by_element_cm-1": {"Al": 416, "Sn": 125, "B": 906, "O": 538}, "debye_temperature_of_the_mean_frequency_K": 1099, "widest_gap_cm-1": 203, "branch_groups": [{"branches": 72, "range_cm-1": [0, 565], "kinetic_energy_percent": {"O": 61, "Al": 23}}, {"branches": 6, "range_cm-1": [583, 638], "kinetic_energy_percent": {"O": 77, "B": 14}}, {"branches": 16, "range_cm-1": [654, 741], "kinetic_energy_percent": {"O": 65, "B": 31}}, {"branches": 2, "range_cm-1": [769, 792], "kinetic_energy_percent": {"B": 63, "O": 35}}, {"branches": 2, "range_cm-1": [969, 983], "kinetic_energy_percent": {"O": 97}}, {"branches": 6, "range_cm-1": [990, 1025], "kinetic_energy_percent": {"O": 98}}, {"branches": 16, "range_cm-1": [1228, 1437], "kinetic_energy_percent": {"B": 71, "O": 28}}], "zero_point_energy_meV_per_atom": 106.5, "vibrational_free_energy_meV_per_atom": {"50 K": 106, "100 K": 106, "200 K": 101, "298 K": 91, "600 K": 33, "1000 K": -95}, "vibrational_entropy_J_per_K_mol_atoms": {"50 K": 0.4, "100 K": 2.1, "200 K": 7.1, "298 K": 12.1, "600 K": 24.7, "1000 K": 36.0}, "isochoric_heat_capacity_J_per_K_mol_atoms": {"50 K": 1.1, "100 K": 4.2, "200 K": 10.6, "298 K": 14.8, "600 K": 20.8, "1000 K": 23.2}, "isochoric_specific_heat_at_298_K_J_per_g_K": 0.679, "mean_on_site_force_constant_N_per_m": {"Al": 309, "Sn": 152, "B": 627, "O": 366}, "rms_displacement_along_one_axis_at_298_K_Å": {"Al": 0.058, "Sn": 0.074, "B": 0.063, "O": 0.072}, "rms_displacement_along_one_axis_at_0_K_Å": {"Al": 0.042, "Sn": 0.036, "B": 0.05, "O": 0.052}, "rms_displacement_by_axis_at_298_K_Å": {"Al": {"c": 0.059, "perpendicular to c": 0.058}, "Sn": {"c": 0.077, "perpendicular to c": 0.072}, "B": {"c": 0.071, "perpendicular to c": 0.059}, "O": {"c": 0.078, "perpendicular to c": 0.068}}}, "structure": {"cell": {"a": 9.305, "c": 7.185}, "sites": [["Al", "9d", 0.5569, 0, 0], ["Sn", "3a", 0, 0, 0], ["B", "3b", 0, 0, 0.5], ["B", "9e", 0.4446, 0, 0.5], ["O", "9e", 0.5918, 0, 0.5], ["O", "9e", 0.8515, 0, 0.5], ["O", "18f", 0.0335, 0.2185, 0.1867]], "relaxed_in": "r²SCAN", "starting_structure": "a calculated one from the Alexandria database"}, "ground_state": {"method": "r²SCAN", "program": "dft", "energy_above_hull_meV_per_atom": 56, "magnetic_order": "antiferromagnetic"}, "notes_on_the_results": {"notes": ["No Born charges could be had, so the LO–TO splitting is left out near Γ, and the top of each band of modes may be too low. So may the highest frequency, and any gap between the bands may be too wide or not be real.", "At Γ the optical modes are at 91, 104, 105, 117 (×2), 125 (×2), 202 (×2), 205, 211 (×2), 219 (×2), 232 (×2), 240, 257, 259 (×2), 267, 272 (×2), 276 (×2), 280, 281, 299 (×2), 308, 318, 319, 329 (×2), 357 (×2), 360 (×2), 366, 375, 377 (×2), 379, 384 (×2), 399 (×2), 406, 422 (×2), 423 (×2), 426, 441, 456, 472 (×2), 481 (×2), 488 (×2), 493, 499, 517 (×2), 520, 523 (×2), 547, 601 (×2), 604 (×2), 623, 638, 654, 665, 666 (×2), 670 (×2), 682, 699 (×2), 706 (×2), 709 (×2), 736 (×2), 741, 769, 771, 969, 980, 990 (×2), 1009 (×2), 1018, 1024, 1231 (×2), 1260 (×2), 1263, 1277 (×2), 1291 (×2), 1294, 1318 (×2), 1330, 1332 and 1402 (×2) cm⁻¹.", "On the zone's boundary, where a wave doubles the cell, the lowest mode at each point is 88 cm⁻¹ at q = (1/2, 0, 1/2), 92 cm⁻¹ at q = (0, 1/2, 1/4) and 108 cm⁻¹ at q = (0, 0, 3/4). The softest has 85% of its kinetic energy on Sn. Sn moves furthest.", "The forces are those of its calculated antiferromagnetic order at 0 K.", "The dispersion's lines are in the reciprocal axes of the conventional cell, and run from Γ up to the wave that doubles the cell in which modes are counted, so each point also has the modes that are folded onto it. A point with * is interpolated, which is least sure for the lowest branches, and can make a real mode imaginary. Without the LO–TO splitting, its longitudinal modes may be too low at ζ = 0, and any interpolated point is less sure. Only the lowest and the highest modes are listed, and … stands for the rest.", "The remaining notes are on the crystal's structure and ground state.", "In r²SCAN, a gap as narrow as this crystal's is often half the real one, or less.", "By the formula's charges, its Sn has a partly filled s shell, so in the real crystal those ions may split into two valences, and have no moments. In our tests the lowest forms of BaBiO₃, SrBiO₃ and BiO₂ had two Bi sites and no moments."]}, "run_times": {"this_property": ["r²SCAN single point, 194 runs (spin-polarised): from 77 s (80 atoms, 108 k-points) to 12 min (160 atoms, 54 k-points) on 16 vCPUs (Intel Xeon), summing to 14 h.", "PBEsol single point (80 atoms, 16 k-points, spin-polarised): 9 s on 16 vCPUs (Intel Xeon).", "PBEsol relaxation, 3 runs (80 atoms, spin-polarised): from 71 s (4×4×4 k-mesh, 3 steps) to 89 s (162 k-points, 2 steps) on 16 vCPUs (Intel Xeon), summing to 4.0 min.", "PBEsol single point with band energies, 3 runs (80 atoms, 162 k-points, spin-polarised): from 93 s (bands at 30 k-points) to 3.4 min (bands at 45 k-points) on 16 vCPUs (Intel Xeon), summing to 7.0 min.", "phonopy, phonon spectrum and thermal properties from given force constants (40 atoms): 2 s on 4 vCPUs (AMD EPYC).", "phonopy, phonon density of states from given force constants (40 atoms): 1 s on 4 vCPUs (AMD EPYC).", "phonopy, phonon dispersion from given force constants (40 atoms): 1 s on 4 vCPUs (AMD EPYC).", "Together these used 225 vCPU-hours."]}}